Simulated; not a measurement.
{"formula": "FeCr2O8(NO2)", "space_group": "C2/m", "property": "magnetic ground state among collinear orders", "method": {"name": "r²SCAN+U+rVV10 (U = 2.5 eV on Fe and 1 eV on Cr)", "program": "dft", "known_error": "On oxides and halides with a U in our tests, it told rightly whether a magnet has a net moment or is an antiferromagnet in 158 of 184, missed measured ordered moments by 0.3 μB on average, and gave an order to 10 of 11 that really have none. Its competing phases and elements may have used any of our builds. Put on one zero, their energies agreed within 0.13 meV per atom in nine of ten, but about one magnetic run in fifty ended in another state."}, "notes": ["The moments are spins alone, and a site's is that within a sphere whose radius is about 0.4 of its atom's shortest bond.", "A label such as O4 counts that element's sites, in the structure's order.", "In our tests on oxides, the gap in r²SCAN with a U missed measured ones by 0.5 eV on average, and was about as often too wide as too narrow."], "caution": "Some of these results are doubtful; see the notes after them.", "values": {"magnetic_order": "antiferromagnetic", "kind_of_order_is_decided_in_this_method": true, "net_moment_μB_per_formula_unit": 0.0, "site_moments_μB": {"Fe": [3.99, -3.99], "O4": [0.06, -0.06]}, "list_of_orders": [{"order": "the ground state's order (spins opposed in all of the Fe–Fe pairs at 5.06 Å and all at 7.63 Å)", "energy_meV_per_magnetic_atom": -6.6}, {"order": "spins opposed in all of the Fe–Fe pairs at 5.06 Å and none at 7.63 Å", "energy_meV_per_magnetic_atom": -6.5}, {"order": "spins opposed in half of the Fe–Fe pairs at 5.06 Å and none at 7.63 Å", "energy_meV_per_magnetic_atom": -4.1}, {"order": "spins opposed in half of the Fe–Fe pairs at 5.06 Å and all at 7.63 Å", "energy_meV_per_magnetic_atom": -4.1}, {"order": "parallel spins", "energy_meV_per_magnetic_atom": 0}]}, "structure": {"cell": {"a": 8.475, "b": 5.535, "c": 7.637, "beta": 104.39}, "sites": [["Fe", "2a", 0, 0, 0], ["Cr", "4i", 0.4046, 0, 0.2003], ["N", "2c", 0, 0, 0.5], ["O", "4i", 0.1343, 0, 0.5611], ["O", "4i", 0.2415, 0, 0.0313], ["O", "4i", 0.3497, 0, 0.3843], ["O", "8j", -0.0145, 0.2513, 0.8085]], "relaxed_in": "r²SCAN+U+rVV10 (U = 2.5 eV on Fe and 1 eV on Cr)", "starting_structure": "a calculated one from the Alexandria database"}, "ground_state": {"method": "r²SCAN+U+rVV10", "program": "dft", "energy_above_hull_meV_per_atom": 65}, "notes_on_the_results": {"notes": ["By their coarse meshes of k-points, the list's energies can be several meV off.", "In a separate calculation of its elastic constants at 0 K, a strain lowered the structure's energy, so it came out mechanically unstable. These values are for it undistorted.", "Spins are opposed in all of the Fe–Fe pairs at 5.06 Å and in none at 5.53 Å.", "This is the lowest state found from 12 collinear starts. The list's distances and energies, per Fe, are from rougher runs with fewer k-points, on the structure relaxed from parallel spins. With the two compared states relaxed and with the full k-points, this state lies 6.8 meV per Fe below parallel spins. The list leaves out further states, from −0.2 up."]}}